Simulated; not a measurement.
{"defect": "a dangling bond on Si, backed by two Si and one O", "passivant": "SH", "place": "0.6 Å into the Si from interface 2, the lower (001) face of Si under Al₂O₃", "stack": "Al₂O₃ on Si(001)", "series": ["one dangling bond's passivants (at H120, a dangling bond on Si, backed by two Si and one O) in a stack of Al₂O₃ on Si(001), by the passivant", "SH on the dangling bonds in a stack of Al₂O₃ on Si(001)"], "model": "The clean cell has 255 atoms and is 10.9 × 10.9 Å in the plane. It repeats 17 Å of Si and 15 Å of amorphous Al₂O₃, with no vacuum. The cell is a periodic stack of 17 Å of Si(001), at its own r²SCAN lattice in the plane, and 15 Å of amorphous Al₂O₃, of about 3.2 g/cm³. The channel's two faces have 24 Si–O and 4 Si–H bonds, and 2 Si–Si between their own atoms. The film has just enough oxygen to close every shell. The learned potentials NEP89 and PET-MAD melted the film and cooled it over about 110 ps, with restraints that kept the faces' chosen bonds, the layers and a small dipole, and kept it from crystallising. It was chosen from several such quenches for a clean gap and a weak field in the channel, in r²SCAN. r²SCAN made and undid 12 defects in it, to let it settle, and relaxed its atoms and its period. A real interface has many local structures, and this is only one model. The disorder of so small a cell leaves a built-in field of about 0.7 V/nm in the film, in HSE06, which shifts its levels with depth.", "method": "Plane-wave PAW DFT in our DFT code, with waves that fade out about a cutoff of 510 eV and end at 561, the one k-point (¼, ¼, ¼) and 0.01 eV of Gaussian smearing. The meta-GGA r²SCAN and the screened hybrid HSE06 each relaxed all the atoms, at a fixed lattice. The learned potential PET-MAD, which knows no charge, relaxed 11 starts of the bare defect and 102 with the passivant, and proposed their forms. Rough neutral single points, and then the relaxed states' orbitals, suggested which charges could be stable with the Fermi level between about -1.6 and 2.0 eV on HSE06's scale below. No charge past ±4 was tried, nor past ±2 in a cell that differs from the clean one only by an O atom or an added H. r²SCAN relaxed the likeliest forms, and any that were built by rule, with the charge +1, 0 or −1 when bare and 0 with the passivant. In each charge that the passivated one held, it also relaxed any new form among the lowest two that another learned potential found from those forms and 32 or more distortions. For the passivated defect that search had two rounds, whose starts and forms are counted together, repeats included. The second had more and other distortions, and handed up to twice as many forms to r²SCAN. HSE06 relaxed the lowest of them, and further starts. Each charge's lowest state was then solved again with a free spin and a search for lower electronic states. A charge counts only if it stays at the defect, and its periodic images are removed by this study's own solution of Komsa and Pasquarello's model for layered dielectrics. The single points are only of the charges that HSE06 holds. So small a cell can't show a shallow level. A layer's band edges are calculated apart, in the same functional on a k-mesh, and lined up by the potential at its inner atoms. They are the bulk material's, and lack a thin layer's confinement, though a monolayer's are those of the lone sheet. A crystal's have r²SCAN's shift from spin–orbit coupling, which nothing else has, and a glass's lie in the tails of its bands. No energy has vibrations or temperature.", "known_errors": "Against 10 measured activation energies of H₂'s reaction with dangling bonds and of the H's loss, with zero-point terms, HSE06 was 0.35 eV off on average (16% of their size). That missed our marks, but beat predicting no change between like cases. The others' mean misses were: HISS 0.36 eV (17%), r²SCAN 0.39 eV (18%). At the Si and Ge of a channel, its barriers counted from H₂ in the gas were on average 0.33 eV too low (21%), and its energies to free an H atom 0.48 eV too high (18%). Some of the measured barriers count from H₂ dissolved in the oxide, which could move that first error by 0.1 eV (6%) either way. Those are all in Si, SiGe, SiC or SiO₂, and no other material's, passivant's or step's energy was checked. r²SCAN's anharmonic X–H stretches were on average 2.6% from 12 measured ones, some of them on free surfaces. That failed our check, as it did no better between like cases than predicting no change. Against 10 measured levels of dangling bonds at Si and SiC under SiO₂, HSE06 was 0.58 eV off on average (28% of the gap). That failed our check, as it did no better between like cases than predicting no change. On Si its +1/0 levels were on average 0.31 eV too low (28%), and its 0/−1 levels 0.13 eV too high (12%). On SiC those of a C adatom over a second-layer C, which may not be the measured centre, were 2.01 eV too high (62%). Against 46 measured levels of main-group defects in bulk crystals, placed in the middle of such stacks' channels, HSE06 gave a value for 43, and was 0.13 eV off on average (7% of the gap). That missed our marks, but beat predicting no change between like cases. Against 24 measured levels of transition metals placed likewise, HSE06 was 0.18 eV off on average (13% of the gap). That passed our check. Against 9 measured levels in insulators, which are less surely assigned, HSE06 gave a value for 7, and was 0.54 eV off on average (8% of the insulator's calculated gap), mostly too low. That missed our marks, but beat predicting no change between like cases. Against 36 measured valence offsets at insulators, HSE06 was 0.73 eV off on average (36% of their size), mostly too low. That missed our marks, but beat predicting no change between like cases. HSE06's isotropic hyperfine couplings were a median of 22% from 9 measured ones. That missed our marks, but beat predicting no change between like cases. This stack's HSE06 barrier for holes from Si into amorphous Al₂O₃, as a mean over its interfaces, is 0.44 eV (14%) under the median of 4 laboratories' measurements, which span 0.8 eV. This stack's HSE06 barrier for electrons from the valence edge of Si into amorphous Al₂O₃, as a mean over its interfaces, is 0.74 eV (22%) under the median of 2 laboratories' measurements. A 4×4 k-mesh moved r²SCAN's formation energies of seven defects by up to 0.03 eV (about 1%) in a stack on Si that is 12 Å wide, and a Si vacancy's by 0.18 eV (about 5%) in one of 11 Å. The search for forms had one round unless the method says two, and it can miss a lower one, above all in a glass. After one round, a harder search put some charge over 0.1 eV lower in r²SCAN in 18 of 70 random defects, by 0.55 eV on average (19% of those formation energies) and up to 1.3. After two, a third round did so in 8 of 50 others, by 0.47 eV on average (23% of those formation energies) and up to 1.0. A state with fewer than two unpaired electrons had our DFT code's light search for lower electronic states, and its standard one lowered none of 180 such states. In 139 defects, VASP's r²SCAN levels on the same structures differed by 0.02 eV on average (0.8% of the first layer's HSE06 gap). In 73 cases drawn at random, a wider search from another seed found a passivated form over 0.1 eV lower in r²SCAN for 21, by up to 3.44 eV (74% of its binding energy). In 69 cases, VASP's r²SCAN binding energy on the same structures differed by 0.03 eV on average (0.5%).", "notes": ["The stack was built round an H atom at this site, so a larger passivant may have less room than one that was there as the insulator grew.", "In each charge the search preferred forms in which the passivant stays as a cap on that atom. One with other bonds can be lower.", "In HSE06 the passivant isn't only a cap, as it also bonds to other atoms: in charge 0, Al145. Such a charge's energies aren't those of one bond.", "Bare: In charge 0 the atoms ended in different forms in HSE06 and r²SCAN, so part of their difference is one of structure.", "With the passivant: No other charge was run, as no form had an orbital at the defect that could take one in that range. This cell can't show a shallow level.", "With the passivant: The defect may have further levels in its own layer's wider gap, since a charge whose orbital lies in the bands of Si can't be kept on it here."], "conventions": "Edges, levels and orbitals count from each functional's own valence edge of Si, where that layer comes nearest to the bare defect. A built-in field makes that edge vary with depth, which moves any energy that changes the charge. A binding energy is what it takes to remove the passivant, and a reaction energy is negative where passivation gives energy off. A solid element has its r²SCAN structure, a dense k-mesh, and no spin unless it's Cr, Mn, Fe, Co or Ni. An energy at an edge or at mid-gap has the Fermi level there in Si, and each defect in its lowest held charge. Atoms keep their numbers in the clean stack, added ones follow those, and z runs across the layers. Each near atom is at its periodic image nearest the defect, so a bond may cross the cell's edge. An IAO charge is an atom's charge in our DFT code's intrinsic atomic orbitals.", "band_edges_eV": {"HSE06": {"Si": {"valence": 0.0, "conduction": 1.13}, "amorphous Al₂O₃": {"valence": -3.43, "conduction": 2.01}}, "HISS": {"Si": {"valence": 0.0, "conduction": 1.41}, "amorphous Al₂O₃": {"valence": -3.88, "conduction": 2.63}}, "TASK": {"Si": {"valence": 0.0, "conduction": 1.0}, "amorphous Al₂O₃": {"valence": -3.11, "conduction": 3.01}}, "r²SCAN": {"Si": {"valence": 0.0, "conduction": 0.76}, "amorphous Al₂O₃": {"valence": -2.83, "conduction": 1.54}}, "G₀W₀ from HSE06, in the bulk crystal, on HSE06's scale, with no like correction to the defect's levels": {"known_error": "G₀W₀'s edges aren't shown to be better than the hybrids'. It has no vertex terms or vibrations, its gap of Si is 1.41 eV, or 26% over the 1.12 measured at room temperature, and a start from r²SCAN made seven crystals' gaps 6 to 15% narrower.", "Si": {"valence": -0.55, "conduction": 0.86}}}, "binding_energy_eV": {"against a free SH radical": {"with both in charge 0": {"HSE06": 3.44, "HISS": 3.49, "r²SCAN": 3.54}, "at the valence edge": {"HSE06": 3.14, "HISS": 3.09, "r²SCAN": 3.54}, "at mid-gap": {"HSE06": 3.38, "HISS": 3.49, "r²SCAN": 3.44}, "at the conduction edge": {"HSE06": 2.82, "HISS": 2.87, "r²SCAN": 3.07}}}, "reaction_energy_at_mid-gap_eV": {"exchanging atoms with orthorhombic S₈ and H₂ molecules": {"HSE06": -2.04, "HISS": -2.26, "r²SCAN": -2.0}, "from H₂S, giving off 1/2 H₂": {"HSE06": -1.61, "HISS": -1.76, "r²SCAN": -1.72}}, "effect on the gap of Si": {"bare, it has a deep level in the gap; with the passivant, it is neutral across the gap": ["HSE06", "HISS", "r²SCAN"]}, "lowest_held_charges_as_the_Fermi_level_rises_through_that_gap": {"bare": {"HSE06": ["+1", "0", "−1"], "HISS": ["+1", "0", "−1"], "TASK": ["+1", "0", "−1"], "r²SCAN": ["0", "−1"]}, "passivated": {"HSE06": ["0"], "HISS": ["0"], "r²SCAN": ["0"]}}, "charge_transition_levels_eV": {"bare": {"+1/0": {"HSE06": 0.31, "HISS": 0.41, "TASK": 0.02, "r²SCAN": 0.0}, "0/−1": {"r²SCAN": 0.28}}, "passivated": "No deep level was found."}, "agreement_of_the_functionals": {"spread_of_the_binding_energy_at_mid-gap": "0.11 eV, or 3% of HSE06's binding energy", "all_give_the_reaction_with_the_elements_one_sign": true, "all_give_one_effect_on_the_gap": true}, "bare_at_mid-gap_in_HSE06": [{"charge": "−1", "net_spin_moment_mu_B": 0, "atoms": [{"atom": "Si2", "bonds_angstrom": {"O116": 1.956, "Si10": 2.356, "Si9": 2.423}, "bond_angles_degrees": [99.6, 102.7, 105.2], "iao_charge": 0.13, "iao_charge_in_the_clean_stack": 0.67}, {"atom": "Al132", "bonds_angstrom": {"O236": 1.829, "O164": 1.852, "O178": 1.899, "O198": 1.911, "O201": 1.945}, "iao_charge": 1.3, "iao_charge_in_the_clean_stack": 1.29}, {"atom": "O186", "bonds_angstrom": {"Al212": 1.76, "Al174": 1.781, "Al168": 2.15}, "bond_angles_degrees": [87.3, 110.5, 162.2], "iao_charge": -0.9, "iao_charge_in_the_clean_stack": -0.9}, {"atom": "O152", "bonds_angstrom": {"Al145": 1.751, "Al162": 1.832, "Al172": 1.845}, "bond_angles_degrees": [94.4, 109.8, 142.2], "iao_charge": -0.91, "iao_charge_in_the_clean_stack": -0.87}, {"atom": "Al253", "bonds_angstrom": {"O247": 1.76, "O165": 1.81, "O147": 1.823, "O116": 1.871}, "bond_angles_degrees": [91.1, 101.3, 113.8, 115.8, 115.8, 119.9], "iao_charge": 1.35, "iao_charge_in_the_clean_stack": 1.37}, {"atom": "O227", "bonds_angstrom": {"Al181": 1.768, "Al226": 1.775, "Al162": 1.941}, "bond_angles_degrees": [105.8, 115.3, 135.6], "iao_charge": -0.9, "iao_charge_in_the_clean_stack": -0.88}], "new_bonds_angstrom": {"O116–Al253": 1.87}, "broken_bonds_angstrom": {"Al132–O186": 2.41, "O152–Al253": 2.95, "O227–Al253": 3.24}, "largest_move_of_a_host_atom_angstrom": {"within 5 Å": 1.01, "beyond": 0.24}, "localised_orbitals": [{"eV": -0.06, "spin": "both", "filling": 1.0, "share_on_the_near_atoms": 0.75, "largest_shares": {"Si2": 0.41, "Si10": 0.1, "Si9": 0.06}}], "included_correction_for_periodic_images_eV": -0.04}], "passivated_in_HSE06": [{"charge": "0", "net_spin_moment_mu_B": 0, "atoms": [{"atom": "S256", "bonds_angstrom": {"H257": 1.346, "Si2": 2.205, "Al145": 2.558}, "bond_angles_degrees": [97.0, 102.3, 115.4], "iao_charge": -0.13}, {"atom": "H257", "bonds_angstrom": {"S256": 1.346}, "iao_charge": 0.15}, {"atom": "Si2", "bonds_angstrom": {"O116": 1.644, "S256": 2.205, "Si10": 2.312, "Si9": 2.33}, "bond_angles_degrees": [97.3, 102.4, 110.0, 110.3, 116.0, 120.6], "iao_charge": 0.73, "iao_charge_in_the_clean_stack": 0.67}], "new_bonds_angstrom": {"Si2–S256": 2.21, "Al145–S256": 2.56, "S256–H257": 1.35}, "largest_move_of_a_host_atom_angstrom": {"within 5 Å": 0.26, "beyond": 0.1}, "included_correction_for_periodic_images_eV": 0.0, "near_atoms_angstrom": {"S256": [0.06, -0.72, -0.29], "H257": [1.09, 0.06, -0.65], "Si2": [-1.15, 0.65, 0.94], "O116": [-2.21, 1.7, 0.24], "Si10": [0.47, 1.83, 2.1], "O147": [-2.12, 0.03, -2.0], "Al145": [-0.84, -1.16, -2.64], "Si9": [-2.3, -0.97, 2.16], "O125": [1.8, 2.75, -0.77], "O217": [0.86, -1.47, -3.08], "O179": [1.96, 0.99, -2.86], "O123": [2.1, -2.85, -0.99], "Al229": [1.35, 2.61, -2.42], "Si5": [2.37, -2.99, 0.6], "O124": [3.81, 0.38, -0.66], "Si13": [3.21, -1.18, 1.95], "O122": [-1.12, -4.08, -0.24], "Al172": [1.1, 0.05, -4.14], "Al133": [3.67, 0.85, -2.3], "Si3": [-3.42, 2.78, 0.67], "Si20": [-0.95, 3.15, 3.43]}}], "hydrogen's_vibrations_in_r²SCAN": {"charge": "0", "stretches_with_only_that_bond's_atoms_moving_per_cm": [{"bond": "S256–H257", "length_angstrom": 1.35, "with_H": {"harmonic": 2613, "anharmonic_fundamental": 2510}, "with_D": {"harmonic": 1876, "anharmonic_fundamental": 1823}}]}, "higher_forms_with_the_passivant": {"charge 0": {"r²SCAN": [{"eV_higher": 0.2, "net_spin_moment_mu_B": 0, "new_bonds_angstrom": {"Si2–S256": 2.24, "Al145–S256": 2.58, "S256–H257": 1.35}}, {"eV_higher": 0.23, "net_spin_moment_mu_B": 0, "new_bonds_angstrom": {"Si2–S256": 2.16, "O116–Al253": 1.98, "S256–H257": 1.35}, "broken_bonds_angstrom": {"Al132–O186": 2.42, "O152–Al253": 2.83}}]}}, "run_times": ["r²SCAN relaxation in our DFT code, 12 runs (254 to 255 atoms): 63 to 571 s each on 16 vCPUs (AMD EPYC, Intel Xeon).", "search of the defect's forms with the learned potential PET-MAD, 3 runs (254 to 256 atoms): 352 to 699 s each on 16 vCPUs (AMD EPYC, Intel Xeon).", "r²SCAN single point with a search for lower states in our DFT code, 4 runs (254 to 255 atoms): 123 to 376 s each on 16 vCPUs (AMD EPYC, Intel Xeon).", "r²SCAN rough single points on the proposed forms in our DFT code, 8 runs (254 to 256 atoms): 44 to 170 s each on 16 vCPUs (AMD EPYC, AMD EPYC 9755, Intel Xeon, Intel Xeon 6975P-C, Intel Xeon Platinum 8488C).", "HSE06 relaxation in our DFT code (255 atoms): 289 s on 16 vCPUs (AMD EPYC).", "HSE06 single point with a search for lower states in our DFT code (255 atoms): 433 s on 32 vCPUs (AMD EPYC).", "HSE06 relaxation in our DFT code, 4 runs (254 atoms): 17 to 23 s each on one H200.", "HSE06 single point with a search for lower states in our DFT code, 3 runs (254 atoms): 29 to 40 s each on one H200.", "HISS single point with a search for lower states in our DFT code, 3 runs (254 atoms): 46 to 69 s each on one H200.", "HISS single point with a search for lower states in our DFT code (255 atoms): 512 s on 32 vCPUs (AMD EPYC).", "TASK single point with a search for lower states in our DFT code, 4 runs (254 to 255 atoms): 87 to 234 s each on 16 vCPUs (AMD EPYC, Intel Xeon).", "r²SCAN relaxation in our DFT code, 10 runs (256 atoms): 11 to 14 s each on one H100.", "relaxations with a learned potential, and not DFT, 2 runs (256 atoms): 7 to 15 s each on one shared H100.", "r²SCAN single point with a search for lower states in our DFT code (256 atoms): 11 s on one H100.", "HSE06 relaxation in our DFT code (256 atoms): 18 s on one H100.", "HSE06 single point with a search for lower states in our DFT code (256 atoms): 33 s on one H100.", "HISS single point with a search for lower states in our DFT code (256 atoms): 49 s on one H100.", "r²SCAN displacements of hydrogen in our DFT code (256 atoms): 318 s on 16 vCPUs (AMD EPYC 9755)."]}